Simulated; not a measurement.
{"film": "amorphous Si₄O₅N₂", "gas": "He", "method": "Plane-wave PAW DFT in VASP 6.6.1, at Γ, in fixed periodic cells with one neutral molecule or atom of the gas. The learned potential PET-MAD-S 1.6, with D3, proposed the sites and paths, and chose the optimiser's steps. Any structure here was then relaxed on r²SCAN+rVV10's own forces, with a cutoff of 400 eV and VASP's standard PAW datasets for most non-metals. Those settings also gave the vibrations, and leave multiple bonds such as N₂'s about 1% too long. Energies are single points at those structures, with more accurate datasets and a cutoff of 600 eV, in r²SCAN+rVV10, rev-vdW-DF2, PBE0-D3(BJ) and r²SCAN. The last lacks long-range dispersion, and any of them may prefer another site or path than the first's. Spin is assumed to be absent. Energies have no zero-point or thermal term, unless they say so.", "cells": "The film is modelled by 6 periodic cells, with no surface, which were chosen from 32 for a low energy, a wide gap and few dangling bonds. First learned NEP potentials quenched them from the melt at a median of about 4 K/ps and a chosen density, with springs against gas molecules, and the learned PET-MAD-S 1.6 annealed those. r²SCAN, in an earlier build of our DFT code, then aged each by keeping whichever of over 100 local disturbances lowered it, and r²SCAN+rVV10 relaxed it to zero stress. This case tried 5 of them, with their atoms relaxed again in VASP.", "check_against_measurements": "This case has no verdict of its own. r²SCAN+rVV10's medians, with zero-point energy, were compared with measurements by marks that were set beforehand. Plain, melt-quenched amorphous SiO₂ passes, against silica glass. For He, Ne, H₂, O₂, Ar and N₂ the barriers to diffusion are off by 0.11 eV (14%) on average, and the permeabilities, at 200 to 1,000 °C, by a factor of 5. With Kr too, the permeabilities' activation energies are off by 0.16 eV (19%). Ar's barriers are too high, and O₂'s and N₂'s too low. SiO₂ of ordinary density that was built by bond switching is too open: its permeabilities are about 30 times too high, and their activation energies just miss their mark of 25%. A looser set of four barriers to diffusion, whose real films may differ from these cells, is off by 44%, and misses its mark of 35%. He's in amorphous ZrSiO₄ is within 1%, and water's is too low by under 10% in SiO₂ and by about a quarter in porous SiCOH, but H₂'s in hydrogenated carbon is six times too high. Against membranes that probably have pores or defects, with no mark, the activation energies of He and H₂ in SiC:H are six to eight times too high, and in the most methylated SiCOH, He's is about 20% too high and CO₂'s a third of the measured one. So a deposited film may pass a gas far more easily than these cells do.", "known_errors": "These are of the barrier to permeation in r²SCAN+rVV10, with percentages of the values' mean size. A case's cells scatter by 0.42 eV (37%) on average, as a standard deviation, so a median of five is itself rough. In cells of 22 films, nearly all of light elements, eight k-points or single points in a second code (our DFT code) each moved it by under 0.01 eV (under 1%) on average. Relaxing at the final settings moved it by 0.02 eV (1%), mostly through one cell that fell by a fifth. In the learned potential, eight copies of the cell with one molecule lowered it by 0.04 eV (3%) on average, and by up to 0.12 eV, in the 20 that converged. A harder search from another seed gave the same value, to 0.03 eV, in 24 of 28 cells, a lower one in two, a higher one in one, and no path in one. ", "film_alone": {"atoms_in_a_cell": {"N": 20, "O": 50, "Si": 40}, "density_g_per_cm3": 2.5, "median_gap_at_Γ_eV": {"r²SCAN+rVV10": 4.25, "rev-vdW-DF2": 3.69, "PBE0-D3(BJ)": 6.07, "r²SCAN": 4.33}}, "definitions": "A cell's path is the lowest that was found on which the gas can go on without end, in any one direction, through the periodic film. A window is a narrow place between two voids, and a top is a maximum of the energy along a path. The barrier to permeation is the highest top's energy minus the free gas's, and is negative where the whole path lies below that. The barrier to diffusion is that top's energy minus the cell's lowest site's, for a gas that has come to equilibrium among the sites. The gas has to stay whole, with no new covalent bond, though it may bind to a metal's ion, and H₂O, NH₃, HF and H₂ to any cation. Nothing here includes pinholes, cracks, grain boundaries, pores wider than a cell or transport after a reaction, any of which can carry far more in a real film. The potential searched the windows, dropping any hop in which the gas reacts, and it alone shows that a path joins up. DFT converged those of its tops that could be the highest, and their rivals, and then relaxed to both sides of the highest. A ring is a loop of the film's bonds at that top. The gas is followed in straight lines from the top to the minima on both sides, and may cross the smallest ring well before or after the top, which counts only if that ring is still whole. A larger ring is also named if one was found around the gas at the top. A top's lowest vibration is taken for the one along the path, and is left out. The gas's vibrations are harmonic, with the film held. One whose force constant is negative or under 0.05 eV/Å² is listed as soft, and is raised to that wherever it's used. The film's strain energy is that of its atoms as they stand, with the gas taken away, minus the relaxed film's. Two of the film's atoms count as bonded up to 0.33 Å beyond their covalent radii's sum, but not a metal to a metal, Si or Ge, nor two cations that only share an edge. A bond is listed as broken or made only if their distance also changes by more than 0.5 Å.", "cells_with_a_value": 5, "median_barrier_to_permeation_eV": {"r²SCAN+rVV10": 0.37, "rev-vdW-DF2": 0.41, "PBE0-D3(BJ)": 0.38, "r²SCAN": 0.42}, "methods_with_dispersion_agree_on_that": {"on_the_sign": true, "spread_eV": 0.04, "as_a_percent_of_r²SCAN+rVV10's": 11}, "median_barrier_to_diffusion_eV": {"r²SCAN+rVV10": 0.41, "rev-vdW-DF2": 0.47, "PBE0-D3(BJ)": 0.43, "r²SCAN": 0.42}, "r²SCAN+rVV10's_medians_with_the_gas's_zero-point_energy_eV": {"permeation": 0.42, "diffusion": 0.45}, "rough_permeability": {"about": "By transition-state theory at each cell's highest top alone: (kT/h) × (q_top/q_gas) × exp(−E/kT) × L²/(3V) ÷ RT. E is the barrier to permeation with no zero-point energy, L the path's repeat and V the cell's volume. q_top is the partition function of the gas's vibrations there, less the lowest, and q_gas the free ideal gas's in a unit volume, both from the bottoms of their wells. Every method takes r²SCAN+rVV10's vibrations. For a dilute gas, the flux through a film is this times the difference in pressure, divided by the thickness. It leaves out other paths and tops, tunnelling, the film's own motion and any change in the film on heating. It's therefore uncertain by a power of ten at best, and by many where the barrier is high, the film is cold or the cells differ.", "median_log10_of_mol_per_m_s_Pa": {"25 °C": {"r²SCAN+rVV10": -19.6, "rev-vdW-DF2": -20.3, "PBE0-D3(BJ)": -19.7, "r²SCAN": -20.5}, "200 °C": {"r²SCAN+rVV10": -17.1, "rev-vdW-DF2": -17.6, "PBE0-D3(BJ)": -17.2, "r²SCAN": -17.7}, "400 °C": {"r²SCAN+rVV10": -15.8, "rev-vdW-DF2": -16.1, "PBE0-D3(BJ)": -15.9, "r²SCAN": -16.2}, "900 °C": {"r²SCAN+rVV10": -14.5, "rev-vdW-DF2": -14.7, "PBE0-D3(BJ)": -14.5, "r²SCAN": -14.7}}, "r²SCAN+rVV10's_in_each_cell": {"25 °C": [-19.6, -21.5, -18.9, -24.1, -16.8], "200 °C": [-17.1, -18.4, -16.7, -20.1, -15.4], "400 °C": [-15.8, -16.9, -15.5, -18.0, -14.7], "900 °C": [-14.5, -15.3, -14.3, -16.0, -13.9]}}, "by_cell": {"cell 1": {"search": "The potential tried 71 windows and relaxed 17 hops among 24 sites, in 5,680 force calls. The path repeats after 19.6 Å. DFT was run at 1 of its 7 tops, and at 0 of rival paths.", "highest_top": {"energy_above_the_free_gas_eV": {"r²SCAN+rVV10": 0.37, "rev-vdW-DF2": 0.41, "PBE0-D3(BJ)": 0.38, "r²SCAN": 0.42}, "r²SCAN+rVV10": {"it_is": "a converged saddle", "zero-point_energy_above_the_free_gas's_eV": 0.05, "gas's_wavenumbers_per_cm": [340, 530], "nearest_contacts_Å": "He···O 2.27, He···O 2.30, He···O 2.44, He···O 2.46, He···O 2.53, He···Si 2.55", "gas's_Bader_charge": -0.02, "from_its_centre_to_the_untouched_film's_nearest_atom_Å": 2.13, "film's_largest_move_Å": "O 0.16", "film's_strain_energy_eV": 0.06, "film's_bonds_changed": "none", "film's_atoms_within_4_Å_of_that_centre": "O 1.23 0.57 -1.83; O -0.67 -0.69 2.09; O 1.92 -0.55 1.40; O -2.39 -0.58 -0.01; O -0.98 1.99 -1.21; Si -0.22 1.05 -2.32; Si 0.81 -1.37 2.21; Si -2.06 -1.23 1.43; N -1.35 -0.25 -2.60; Si -2.73 -0.33 -1.58; O 0.76 -2.85 1.55; Si 2.84 0.60 -1.66; O 3.36 -0.63 -0.70; Si 3.47 -0.60 0.91; N -1.87 -2.92 1.20; Si -2.56 2.44 -1.34; O -3.44 1.13 -1.67"}}, "barrier_to_diffusion_eV": {"r²SCAN+rVV10": 0.41, "rev-vdW-DF2": 0.47, "PBE0-D3(BJ)": 0.43, "r²SCAN": 0.42}, "the_step_across_that_top_in_r²SCAN+rVV10": {"gas's_move_Å": 5.4, "film's_largest_move_Å": 0.0, "smallest_ring_found_that_the_gas_passes_through": "Si₆NO₅", "top_above_the_minima_on_its_two_sides,_at_the_relaxations'_settings_eV": [0.37, 0.38]}}, "cell 2": {"search": "The potential tried 73 windows and relaxed 26 hops among 24 sites, in 7,637 force calls. The path repeats after 10.8 Å. DFT was run at 3 of its 4 tops, and at 3 of rival paths.", "highest_top": {"energy_above_the_free_gas_eV": {"r²SCAN+rVV10": 0.46, "rev-vdW-DF2": 0.51, "PBE0-D3(BJ)": 0.46, "r²SCAN": 0.51}, "r²SCAN+rVV10": {"it_is": "a converged saddle", "zero-point_energy_above_the_free_gas's_eV": 0.05, "gas's_wavenumbers_per_cm": [240, 580], "nearest_contacts_Å": "He···O 2.21, He···O 2.24, He···O 2.45, He···Si 2.60, He···O 2.66, He···Si 2.87", "gas's_Bader_charge": -0.03, "from_its_centre_to_the_untouched_film's_nearest_atom_Å": 1.98, "film's_largest_move_Å": "O 0.28", "film's_strain_energy_eV": 0.12, "film's_bonds_changed": "none", "film's_atoms_within_4_Å_of_that_centre": "O -2.04 0.75 -0.44; O 1.97 -1.06 0.01; O -0.04 0.33 2.43; Si 1.41 -1.67 -1.42; O -0.16 2.66 -0.01; Si -1.56 2.29 -0.75; N 0.66 -0.79 -2.71; Si 2.87 0.22 0.46; Si -2.91 -0.48 0.19; O 0.37 -2.84 -1.00; O 2.79 1.02 -1.00; O -2.65 -0.33 1.78; O -2.50 -2.07 -0.07; Si -1.49 -0.25 2.92; Si 1.09 1.48 2.76; N 2.54 1.14 1.89; O -1.32 2.33 -2.35; Si -0.83 -1.46 -3.42; N -2.05 -0.28 -3.25; O 0.53 2.96 2.44; Si 0.21 3.78 1.11"}}, "barrier_to_diffusion_eV": {"r²SCAN+rVV10": 0.5, "rev-vdW-DF2": 0.54, "PBE0-D3(BJ)": 0.49, "r²SCAN": 0.5}, "the_step_across_that_top_in_r²SCAN+rVV10": {"gas's_move_Å": 7.8, "film's_largest_move_Å": 0.0, "smallest_ring_found_that_the_gas_passes_through": "Si₇NO₆", "larger_ring_found_around_the_gas_at_the_top": "Si₈N₃O₅", "top_above_the_minima_on_its_two_sides,_at_the_relaxations'_settings_eV": [0.48, 0.46]}}, "cell 3": {"search": "The potential tried 72 windows and relaxed 20 hops among 27 sites, in 6,477 force calls. The path repeats after 15.9 Å. DFT was run at 2 of its 6 tops, and at 0 of rival paths.", "highest_top": {"energy_above_the_free_gas_eV": {"r²SCAN+rVV10": 0.33, "rev-vdW-DF2": 0.41, "PBE0-D3(BJ)": 0.32, "r²SCAN": 0.38}, "r²SCAN+rVV10": {"it_is": "a converged saddle", "zero-point_energy_above_the_free_gas's_eV": 0.05, "gas's_wavenumbers_per_cm": [250, 500], "nearest_contacts_Å": "He···O 2.27, He···O 2.30, He···N 2.66, He···Si 2.69, He···N 2.81, He···N 2.84", "gas's_Bader_charge": -0.02, "from_its_centre_to_the_untouched_film's_nearest_atom_Å": 2.04, "film's_largest_move_Å": "O 0.26", "film's_strain_energy_eV": 0.1, "film's_bonds_changed": "none", "film's_atoms_within_4_Å_of_that_centre": "O 1.65 0.66 -1.42; O -1.33 -0.33 1.85; N -2.42 -0.89 -0.64; Si 1.41 -0.74 -2.17; N 2.35 -0.28 1.52; N -0.19 -1.27 -2.53; N 0.26 1.72 2.24; Si -2.36 -1.23 1.04; Si -1.27 1.09 2.60; Si -1.62 -1.91 -1.82; Si 1.46 0.65 2.76; O 2.28 -1.82 -1.36; O 1.93 2.60 0.26; O -2.69 1.88 -0.56; Si 2.53 1.94 -1.07; Si 0.74 3.02 1.29; Si -3.30 0.49 -1.17; O -1.87 -2.73 1.35; N -0.66 3.58 0.43; O -2.35 2.13 1.98; Si -2.28 2.94 0.59; O -1.55 -3.36 -1.11; Si 2.73 -1.83 2.10; N 0.82 -0.35 3.86"}}, "barrier_to_diffusion_eV": {"r²SCAN+rVV10": 0.37, "rev-vdW-DF2": 0.47, "PBE0-D3(BJ)": 0.37, "r²SCAN": 0.38}, "the_step_across_that_top_in_r²SCAN+rVV10": {"gas's_move_Å": 4.3, "film's_largest_move_Å": 0.2, "smallest_ring_found_that_the_gas_passes_through": "Si₆N₃O₃", "top_above_the_minima_on_its_two_sides,_at_the_relaxations'_settings_eV": [0.31, 0.12]}}, "cell 4": {"search": "The potential tried 72 windows and relaxed 23 hops among 20 sites, in 9,883 force calls. The path repeats after 11.4 Å. DFT was run at 2 of its 7 tops, and at 2 of rival paths.", "highest_top": {"energy_above_the_free_gas_eV": {"r²SCAN+rVV10": 0.61, "rev-vdW-DF2": 0.69, "PBE0-D3(BJ)": 0.57, "r²SCAN": 0.65}, "r²SCAN+rVV10": {"it_is": "a converged saddle", "zero-point_energy_above_the_free_gas's_eV": 0.06, "gas's_wavenumbers_per_cm": [290, 630], "nearest_contacts_Å": "He···O 2.20, He···N 2.21, He···O 2.41, He···O 2.42, He···Si 2.45, He···O 2.77", "gas's_Bader_charge": -0.03, "from_its_centre_to_the_untouched_film's_nearest_atom_Å": 1.94, "film's_largest_move_Å": "O 0.27", "film's_strain_energy_eV": 0.14, "film's_bonds_changed": "none", "film's_atoms_within_4_Å_of_that_centre": "O 1.68 1.05 0.96; N -1.02 -0.58 -1.88; O 0.02 -0.37 2.38; O -2.25 0.00 0.88; Si 1.53 -0.26 1.90; O 1.98 -1.60 1.10; Si -1.05 -2.24 -1.45; Si -1.60 -0.22 2.41; O 0.38 -2.74 -0.96; Si 2.89 1.25 -0.08; O -2.00 -2.49 -0.17; O 0.88 1.02 -3.03; Si -0.40 0.11 -3.30; Si -2.53 0.23 -2.16; Si -2.81 -1.58 0.88; N 3.35 -0.26 -0.78; O 2.45 2.23 -1.24; Si 3.20 -1.81 0.06; O -3.17 1.51 -1.33; Si 1.45 2.41 -2.49; O -2.36 -1.70 2.45; O 0.69 3.75 0.86; N 0.29 3.47 -1.96"}}, "barrier_to_diffusion_eV": {"r²SCAN+rVV10": 0.64, "rev-vdW-DF2": 0.72, "PBE0-D3(BJ)": 0.61, "r²SCAN": 0.64}, "the_step_across_that_top_in_r²SCAN+rVV10": {"gas's_move_Å": 3.4, "film's_largest_move_Å": 0.1, "smallest_ring_found_that_the_gas_passes_through": "Si₇NO₆", "top_above_the_minima_on_its_two_sides,_at_the_relaxations'_settings_eV": [0.58, 0.04]}}, "cell 5": {"search": "The potential tried 72 windows and relaxed 18 hops among 19 sites, in 3,840 force calls. The path repeats after 11.4 Å. DFT was run at 3 of its 4 tops, and at 0 of rival paths.", "highest_top": {"energy_above_the_free_gas_eV": {"r²SCAN+rVV10": 0.2, "rev-vdW-DF2": 0.25, "PBE0-D3(BJ)": 0.2, "r²SCAN": 0.25}, "r²SCAN+rVV10": {"it_is": "a converged saddle", "zero-point_energy_above_the_free_gas's_eV": 0.04, "gas's_wavenumbers_per_cm": [220, 460], "nearest_contacts_Å": "He···O 2.33, He···O 2.50, He···Si 2.50, He···N 2.63, He···O 2.66, He···O 2.79", "gas's_Bader_charge": -0.02, "from_its_centre_to_the_untouched_film's_nearest_atom_Å": 2.21, "film's_largest_move_Å": "O 0.12", "film's_strain_energy_eV": 0.03, "film's_bonds_changed": "none", "film's_atoms_within_4_Å_of_that_centre": "O 0.55 -0.81 -2.11; O -0.72 -0.14 2.39; Si -0.11 1.35 2.10; N -0.54 2.45 0.80; O -0.33 -2.58 -0.54; O 1.48 1.15 2.06; Si 0.98 -2.21 -1.44; O 1.19 2.16 -1.72; Si 0.16 3.03 -0.71; N 2.32 -2.20 -0.35; N 1.41 -1.92 2.25; Si -0.04 -1.51 3.01; Si -0.32 -0.17 -3.36; Si 1.91 -3.02 1.08; N -1.50 1.10 -3.26; O -3.05 -0.73 -2.13; O -1.12 3.29 -1.69; O -0.85 -2.86 2.57"}}, "barrier_to_diffusion_eV": {"r²SCAN+rVV10": 0.23, "rev-vdW-DF2": 0.29, "PBE0-D3(BJ)": 0.24, "r²SCAN": 0.24}, "the_step_across_that_top_in_r²SCAN+rVV10": {"gas's_move_Å": 6.3, "film's_largest_move_Å": 0.0, "smallest_ring_found_that_the_gas_passes_through": "Si₇N₃O₄", "top_above_the_minima_on_its_two_sides,_at_the_relaxations'_settings_eV": [0.22, 0.16]}}}, "run_times": ["r²SCAN+rVV10 relaxation and vibrations of the free gas, in VASP (1 atoms): 45 s on 16 vCPUs (AMD EPYC).", "single points in r²SCAN+rVV10, then rev-vdW-DF2, then r²SCAN, then PBE0-D3(BJ), in VASP, 16 runs (1 to 111 atoms): 185 to 1,635 s each on 16 vCPUs (AMD EPYC, Intel Xeon).", "r²SCAN+rVV10 relaxation of the film alone, in VASP, 5 runs (110 atoms): 214 to 316 s each on 16 vCPUs (AMD EPYC, Intel Xeon).", "the search for sites and paths with the learned potential PET-MAD-S 1.6, 5 runs (111 atoms): 373 to 1,457 s each on 16 vCPUs (AMD EPYC, Intel Xeon).", "r²SCAN+rVV10 relaxation of the gas at a site, in VASP, 20 runs (111 atoms): 141 to 1,168 s each on 16 vCPUs (AMD EPYC, Intel Xeon).", "r²SCAN+rVV10 search for the saddle at a top, in VASP, 16 runs (111 atoms): 252 to 1,132 s each on 16 vCPUs (AMD EPYC, Intel Xeon).", "r²SCAN+rVV10 relaxations from both sides of the highest top, in VASP, 5 runs (111 atoms): 743 to 1,537 s each on 16 vCPUs (AMD EPYC).", "single points in r²SCAN+rVV10, in VASP, 10 runs (110 atoms): 192 to 343 s each on 16 vCPUs (AMD EPYC, Intel Xeon).", "r²SCAN+rVV10 vibrations of the gas in the held film, in VASP, 10 runs (111 atoms): 247 to 489 s each on 16 vCPUs (AMD EPYC, Intel Xeon)."]}